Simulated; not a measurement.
{"formula": "HfAg", "space_group": "P4/nmm", "property": "relaxed structure and ground state", "method": {"name": "vdW-DF2", "program": "VASP 6.6.1", "in_general": "The crystal is relaxed with density functional theory in VASP, a plane-wave PAW code, using vdW-DF2, a nonlocal van der Waals functional, with spin. DFT starts from a learned potential's guess (PET-MAD or PET-OMat) where that lies near the starting structure, and from the starting structure too where the guess goes far. A few collinear magnetic orders are tried wherever a moment survives, and the relaxation keeps the starting symmetry unless such an order lowers it. All this is at 0 K, for perfectly ordered crystals, without zero-point energy, spin–orbit coupling or a Hubbard U. VASP gives the energies, forces and stresses, and our own optimiser moves the atoms and the cell, with the stress corrected for the finite cutoff."}, "values": {"volume_Å3_per_atom": 21.17, "density_g_per_cm3": 11.23, "formation_energy_eV_per_atom": -0.082, "band_gap_eV": 0.0, "magnetic_order": "none"}, "structure": {"origin_choice": 2, "cell": {"a": 3.503, "c": 6.899}, "sites": [["Hf", "2c", 0.25, 0.25, 0.136], ["Ag", "2c", 0.25, 0.25, 0.6202]], "relaxed_in": "vdW-DF2", "starting_structure": "a calculated one from the Materials Project", "before_relaxation": {"space_group": "P4/nmm", "origin_choice": 2, "cell": {"a": 3.422, "c": 6.572}, "sites": [["Hf", "2c", 0.25, 0.25, 0.1415], ["Ag", "2c", 0.25, 0.25, 0.6159]]}}, "notes_on_the_results": {"notes": ["Relaxed HfAg: space group P4/nmm, 4 atoms in the primitive cell, 21.17 Å³ per atom, 11.23 g/cm³", "Neighbours: Hf has 6 Ag (4 at 2.99, 1 at 3.34 and 1 at 3.56 Å) and 8 Hf (4 at 3.11 and 4 at 3.50 Å). Ag has 8 Ag (4 at 2.98 and 4 at 3.50 Å) and 6 Hf (4 at 2.99, 1 at 3.34 and 1 at 3.56 Å).", "Formation energy: −0.082 eV per atom, from hcp Hf (space group P6_3/mmc) and fcc Ag (space group Fm-3m).", "Magnetism: no moments. No lower state came from starting with parallel spins.", "Band gap (vdW-DF2): none, so it is a metal. The density of states at the Fermi level, averaged over about 0.1 eV, is 0.58 per eV per atom."]}, "run_times": {"this_calculation": ["VASP, vdW-DF2 single point, 3 runs (4 atoms, light settings): from 20 s (294 k-points) to 50 s (294 k-points, spin-polarised) on 16 vCPUs, summing to 95 s.", "The learned potential PET-OMat, finite-difference Hessian to precondition DFT's relaxation, 2 runs (4 atoms): 14 to 16 s each on 4 vCPUs (AMD EPYC).", "VASP, vdW-DF2 relaxation, 2 runs (4 atoms, 4 steps): 3.2 min (1,280 k-points) and 3.6 min (216 k-points) on 16 vCPUs (AMD EPYC).", "VASP, vdW-DF2 single point with band energies (4 atoms, 512 k-points, bands at 144 k-points): 67 s on 16 vCPUs (Intel Xeon).", "Together these used 2.6 vCPU-hours."]}}